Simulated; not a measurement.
{"formula": "Mg5MnAu6", "space_group": "Immm", "property": "Mössbauer parameters", "of": {"nucleus": "197Au"}, "method": {"name": "r²SCAN", "program": "dft", "known_error": "Those of linear gold(I) were 11 to 38% too small, and those of square-planar gold(III) up to 1.9 mm/s off, most of all where the measured one is near zero. These runs use the DFT code's usual PAW data, as the ground state did."}, "notes": ["The hyperfine field rests on the calculated magnetic order, leaves out its orbital and dipolar parts, which can be as large, and isn't given as a value. It has hardly been tested at this nucleus, and may be several times off.", "Spin–orbit coupling is left out, which can move the gradients at and beside Au. In our tests it moved some heavy elements' by next to nothing, and Bi's in Bi₂Se₃ by over half.", "The gradients are those of the magnetic state, whose order, uneven filling of the orbitals or slight distortion can give a site a gradient or an asymmetry that the structure's symmetry forbids.", "The line was fitted to shifts from −1.47 to +2.45 mm/s, so one outside that range may be further off.", "The remaining notes are on the crystal's structure and ground state.", "r²SCAN can give a metal moments that are too large, or that the real one lacks, and can choose the wrong order."], "caution": "Some of these results are doubtful; see the notes after them.", "structure": {"cell": {"a": 4.62, "b": 6.499, "c": 13.85}, "sites": [["Mg", "2a", 0, 0, 0], ["Mg", "4i", 0, 0, 0.3319], ["Mg", "4j", 0.5, 0, 0.1663], ["Mn", "2d", 0.5, 0, 0.5], ["Au", "4h", 0, 0.2439, 0.5], ["Au", "8l", 0, 0.2528, 0.1645]], "relaxed_in": "r²SCAN", "starting_structure": "a calculated one from the Alexandria database"}, "values": {"sites": {"Au1": {"isomer_shift_mm_per_s": null, "quadrupole_splitting_mm_per_s": -0.41, "Vzz_1e21_V_per_m2": -3.53, "asymmetry": 0.79, "Vzz_axis": "along a", "contact_hyperfine_field_T": null}, "Au2": {"isomer_shift_mm_per_s": null, "quadrupole_splitting_mm_per_s": -0.4, "Vzz_1e21_V_per_m2": -3.76, "asymmetry": 0.22, "Vzz_axis": "along its bonds to Mg and Mn", "contact_hyperfine_field_T": null}}}, "ground_state": {"method": "r²SCAN", "program": "dft", "energy_above_hull_meV_per_atom": 8, "magnetic_order": "antiferromagnetic"}, "notes_on_the_results": {"notes": ["The parameters are for atoms at rest. Velocities are for the γ ray of 77.3 keV. The splitting has the sign of eQVzz, for the ground level's tabulated quadrupole moment Q of +547 mb (Stone, IAEA, INDC(NDS)-0833, 2021). A site's number counts its element's sites in the structure's order.", "At Au1 the isomer shift comes out as +4.10 mm/s.", "At Au1, a coarser mesh of k-points changes the quadrupole splitting by 0.07 mm/s.", "At Au1 the calculation gives a contact hyperfine field of zero.", "At Au2 the isomer shift comes out as +4.29 mm/s.", "At Au2, a coarser mesh of k-points changes the quadrupole splitting by 0.07 mm/s.", "At Au2 the calculation gives a contact hyperfine field of size 30.2 T.", "By Löwdin's projections in the DFT code, Au1's d orbitals hold 9.80 electrons, and dxy + dx²−y² − (dxz + dyz)/2 − dz² is +0.01, with z along the axis of Vzz; Au2's d orbitals hold 9.82 electrons, and dxy + dx²−y² − (dxz + dyz)/2 − dz² is +0.01, with z along the axis of Vzz. These counts move charge from anions to cations, so they compare only between sites with like neighbours, and to about 0.03 electron. A positive imbalance makes Vzz more positive, but uneven p orbitals, which aren't counted, often outweigh it.", "The isomer shift is against a source in Pt, from the density at the nucleus by a straight line that is fitted to the measured shifts of 12 sites. It misses those by nearly a fifth of their range, so the shift isn't given as a value.", "The remaining notes are on the crystal's structure and ground state.", "The crystal's relaxation began in space group C2/m with 12 atoms in the primitive cell, and ended within 0.03 Å of the higher symmetry of space group Immm."]}, "run_times": {"this_property": ["r²SCAN single point with electric field gradients (24 atoms, 480 k-points, spin-polarised): 4.1 min on 16 vCPUs (Intel Xeon).", "r²SCAN single point with electric field gradients on a coarser k-mesh as a check (24 atoms, 240 k-points, spin-polarised): 2.7 min on 16 vCPUs (Intel Xeon).", "r²SCAN single point (24 atoms, 240 k-points, spin-polarised): 1.7 min on 16 vCPUs (AMD EPYC).", "Together these used 2.3 vCPU-hours."]}}